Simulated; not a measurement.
{"formula": "ZrTeS2", "space_group": "P2_1/m", "property": "electric field gradients and quadrupole couplings", "method": {"name": "r²SCAN+rVV10", "program": "dft", "known_error": "In our tests on 74 crystals, 83 quadrupole couplings of various elements lay typically 10% from the measured ones, and within 25% four times in five, though small ones can be far off."}, "notes": ["The gradients are for atoms at rest. Vzz is the tensor's principal value of largest size. A coupling is the size of eQVzz/h, for the isotope's tabulated quadrupole moment Q (Stone, IAEA, INDC(NDS)-0833, 2021). A site's number counts its element's sites in the structure's order.", "Spin–orbit coupling is left out, which can move the gradients at and beside Te. In our tests it moved some heavy elements' by next to nothing, and Bi's in Bi₂Se₃ by over half."], "caution": "Some of these results are doubtful; see the notes after them.", "values": {"sites": {"Zr": {"Vzz_1e21_V_per_m2": 1.9, "asymmetry": 0.36, "isotope": "91Zr", "quadrupole_coupling_size_MHz": 8.1, "highest_NQR_line_MHz": 2.37}, "Te": {"Vzz_1e21_V_per_m2": 89.1, "asymmetry": 0.02}, "S1": {"Vzz_1e21_V_per_m2": 12.9, "asymmetry": 0.03, "Vzz_axis": "towards a neighbouring Te", "isotope": "33S", "quadrupole_coupling_size_MHz": 21.7, "highest_NQR_line_MHz": 10.9}, "S2": {"Vzz_1e21_V_per_m2": -1.37, "asymmetry": 0.99, "isotope": "33S", "quadrupole_coupling_size_MHz": 2.29, "highest_NQR_line_MHz": 1.32}}}, "structure": {"cell": {"a": 5.141, "b": 3.771, "c": 9.831, "beta": 101.83}, "sites": [["Zr", "2e", 0.1925, 0.25, 0.356], ["Te", "2e", 0.6502, 0.25, 0.8487], ["S", "2e", 0.0954, 0.25, 0.7888], ["S", "2e", 0.7281, 0.25, 0.4548]], "relaxed_in": "r²SCAN+rVV10", "starting_structure": "a calculated one from the Open Quantum Materials Database"}, "ground_state": {"method": "r²SCAN+rVV10", "program": "dft", "energy_above_hull_meV_per_atom": 68, "magnetic_order": "none"}, "notes_on_the_results": {"notes": ["By Löwdin's projections, S1's p orbital along the axis of Vzz holds 1.30 electrons, and the two across it 1.61 each on average; S2's p orbital along the axis of Vzz holds 1.58 electrons, and the two across it 1.56 each on average. These counts move charge from anions to cations, so they compare only between sites with like neighbours, and to about 0.03 electron. In our tests such counts followed large changes of a gradient, but not always those of about 10%.", "Where the asymmetry is near 1, Vzz's sign and axis say little.", "The remaining notes are on the crystal's structure and ground state.", "In r²SCAN+rVV10, a gap as narrow as this crystal's is often half the real one, or less."]}, "run_times": {"this_property": ["r²SCAN+rVV10 single point with electric field gradients (8 atoms, 216 k-points): 11 s on 4 vCPUs (AMD EPYC).", "r²SCAN+rVV10 single point (8 atoms, 216 k-points): 20 s on 4 vCPUs (AMD EPYC).", "Together these used 2.1 vCPU-minutes."]}}